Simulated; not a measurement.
{"formula": "Ag3Sc3HfTe8", "space_group": "R-3m", "property": "orbital make-up of the electronic states", "method": {"name": "r²SCAN+rVV10, with Löwdin's projections of the states", "program": "our DFT code", "known_error": "In our tests on 61 crystals, our DFT code and VASP agreed within 0.05 eV on a centre and 1 point on a share nine times in ten, but another choice of orbitals often changes a share by 10 to 60% of itself, and typically moves a centre by 0.1 eV, or by 0.3 for an early metal's d and 0.7 for a metal's p."}, "notes": ["Our DFT code projects the states on free atoms' orbitals, made orthogonal by Löwdin's method, and our own script averages over energy, so counts and shares are approximate.", "A shell's centre is the mean energy of the middle 80% of its filled states, over all its element's atoms, and its marks are the means around their 10% and 90% points. Its count includes its share of the bonds, so a formally empty shell has one too.", "Energies are from the valence-band top, and states are counted down to −12 eV, or −17 for Sc 3d, Hf 5d, Te 5s and Te 5p. A shell may have gaps between its marks, so its centre is a mean and needn't be a level. Weight in a distant band can pull a mark far out, and the centre too.", "The shares of the highest filled and the lowest empty state are means over any states that are degenerate with them. Those within 0.3 eV can differ, since a flatter band nearby can outweigh that state.", "The rest of the states lies in shells that aren't named, such as most elements' outer s, or in no orbital, as between the atoms. Most metals' empty p shells aren't projected on, so their neighbours' counts and shares take in part of that weight.", "The d shell of Sc is wide enough to take in part of the neighbours' states, so its weight in the filled states can be too high.", "These states are calculated without spin–orbit coupling, which would split Hf 5d and Te 5p, and could mix or swap the make-up of the band edges.", "The remaining notes are on the crystal's structure and ground state.", "The ground state's two gaps alone don't show whether spin–orbit coupling has inverted the bands.", "r²SCAN+rVV10 puts Cu's and Ag's filled d levels too high, so such a compound's gap is typically 0.6 to 1.1 eV too narrow, and can close.", "With spin–orbit coupling a gap in r²SCAN+rVV10 is usually too narrow, unless the bands are inverted, so it needn't be nearer the real one than the gap without."], "values": {"filled_shells": {"Ag 4d": {"electrons_per_atom": 9.9, "centre_eV": -4.18, "lower_mark_eV": -4.8, "upper_mark_eV": -2.6}, "Sc 3d": {"electrons_per_atom": 1.7, "centre_eV": -2.63, "lower_mark_eV": null, "upper_mark_eV": -1.1}, "Hf 5d": {"electrons_per_atom": 2.7, "centre_eV": null, "lower_mark_eV": null, "upper_mark_eV": -1.6}, "Te 5s": {"electrons_per_atom": 1.8, "centre_eV": -11.3, "lower_mark_eV": -11.9, "upper_mark_eV": -9.1}, "Te 5p": {"electrons_per_atom": 4.7, "centre_eV": -2.87, "lower_mark_eV": -4.8, "upper_mark_eV": -1.1}}, "shares_within_0.3_eV_of_the_valence_band_top_percent": {"Te 5p": 84, "Ag 4d": 7, "Sc 3d": 5, "Hf 5d": 2, "the rest": 2}, "shares_within_0.3_eV_of_the_conduction_band_bottom_percent": {"Sc 3d": 47, "Hf 5d": 30, "Te 5p": 7, "Ag 4d": 1, "the rest": 14}, "shares_of_the_highest_filled_state_percent": {"Te 5p": 90, "Ag 4d": 9, "the rest": 2}, "shares_of_the_lowest_empty_state_percent": {"Sc 3d": 45, "Hf 5d": 29, "Te 5p": 4, "Ag 4d": 1, "the rest": 21}}, "structure": {"cell": {"a": 8.287, "c": 21.078}, "sites": [["Ag", "9d", 0.5, 0, 0.5], ["Sc", "9e", 0.5, 0, 0], ["Hf", "3a", 0, 0, 0], ["Te", "6c", 0, 0, 0.2527], ["Te", "18h", 0.1657, 0.8343, 0.0799]], "relaxed_in": "r²SCAN+rVV10", "starting_structure": "a calculated one from the Alexandria database"}, "ground_state": {"method": "r²SCAN+rVV10", "program": "our DFT code", "energy_above_hull_meV_per_atom": 61, "magnetic_order": "none"}, "notes_on_the_results": {"notes": ["Part of Hf 5d lies far down, among the s bands, which pull its lower mark down to −9.0 eV, and can pull its centre too, which comes out at −3.35 eV, so neither is given as a value.", "Part of Sc 3d lies far down, among the s bands, which pull its lower mark down to −7.4 eV, so that isn't given as a value."]}, "run_times": {"this_property": ["Our DFT code, r²SCAN+rVV10 single point with density of states (15 atoms, 5×5×5 k-mesh, 8×8×8 k-mesh for the density of states): 38 s on 16 vCPUs (AMD EPYC)."]}}